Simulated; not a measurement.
{"formula": "BaIr2In9", "space_group": "P6/mmm", "property": "Bader charges", "method": {"name": "r²SCAN, with Bader's analysis of the density", "program": "our DFT code", "known_error": "In our tests on over 100 crystals, our DFT code's and VASP's mean charges of an element differed by 0.01 e in the median, and by about 0.3 e at most, in perchlorates, where our DFT code's match a calculation with all the electrons."}, "notes": ["Sites are numbered by element in the order of the structure's list, and are given only where an element's atoms differ by 0.05 e or more.", "A Bader charge is not an oxidation state: in a salt it's usually smaller, and in an alloy it also counts how the atoms share the space.", "Our own script averages the atoms' charges, and gives any maximum of the density on a bond between two like atoms of a non-metal or metalloid to those atoms.", "Electrons between the atoms, as in an electride, count as an atom's unless the density has a maximum there.", "The values leave out spin–orbit coupling."], "values": {"mean_charges_e": {"Ba": 1.3, "Ir": -1.36, "In": 0.16}, "charges_of_unlike_sites_e": {"In1": 0.4, "In2": 0.04}, "mean_basin_volumes_Å3": {"Ba": 31.6, "Ir": 23.5, "In": 24.4}}, "structure": {"cell": {"a": 8.92, "c": 4.33}, "sites": [["Ba", "1a", 0, 0, 0], ["Ir", "2c", "1/3", "2/3", 0], ["In", "3f", 0.5, 0, 0], ["In", "6m", 0.2075, 0.415, 0.5]], "relaxed_in": "r²SCAN", "starting_structure": "a measured one from the Crystallography Open Database"}, "ground_state": {"method": "r²SCAN", "program": "our DFT code", "energy_above_hull_meV_per_atom": 0, "magnetic_order": "none"}, "run_times": {"this_property": ["Our DFT code, r²SCAN single point with Bader charges (12 atoms, 432 k-points): 50 s on 4 vCPUs (AMD EPYC)."]}}